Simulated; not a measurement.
{"formula": "TaW5Mo3", "space_group": "P-1", "property": "Bader charges", "method": {"name": "r²SCAN, with Bader's analysis of the density", "program": "our DFT code", "known_error": "In our tests on over 100 crystals, our DFT code's and VASP's mean charges of an element differed by 0.01 e in the median, and by about 0.3 e at most, in perchlorates, where our DFT code's match a calculation with all the electrons."}, "notes": ["Sites are numbered by element in the order of the structure's list, and are given only where an element's atoms differ by 0.05 e or more.", "A Bader charge is not an oxidation state: in a salt it's usually smaller, and in an alloy it also counts how the atoms share the space.", "Our own script averages the atoms' charges, and gives any maximum of the density on a bond between two like atoms of a non-metal or metalloid to those atoms.", "Electrons between the atoms, as in an electride, count as an atom's unless the density has a maximum there.", "The values leave out spin–orbit coupling."], "values": {"mean_charges_e": {"Ta": 0.72, "W": -0.18, "Mo": 0.06}, "charges_of_unlike_sites_e": {"W1": -0.18, "W2": -0.24, "W3": -0.21, "W4": -0.12, "W5": -0.16, "Mo1": 0.12, "Mo2": 0.11, "Mo3": 0.09, "Mo4": -0.02}, "mean_basin_volumes_Å3": {"Ta": 14.4, "W": 16.8, "Mo": 15.3}}, "structure": {"cell": {"a": 5.266, "b": 7.1, "c": 8.252, "alpha": 104.96, "beta": 100.01, "gamma": 97.74}, "sites": [["Ta", "2i", 0.1643, 0.6649, 0.167], ["W", "2i", 0.0008, 0.0024, 0.3347], ["W", "2i", 0.1708, 0.6705, 0.8306], ["W", "2i", 0.3301, 0.3323, 0.6647], ["W", "2i", 0.3335, 0.3341, 0.3337], ["W", "2i", 0.4989, 0.9997, 0.8328], ["Mo", "1a", 0, 0, 0], ["Mo", "1f", 0.5, 0, 0.5], ["Mo", "2i", 0.1661, 0.6672, 0.5015], ["Mo", "2i", 0.3354, 0.3314, 0.9999]], "relaxed_in": "r²SCAN", "starting_structure": "a calculated one from the Alexandria database"}, "ground_state": {"method": "r²SCAN", "program": "our DFT code", "energy_above_hull_meV_per_atom": 17, "magnetic_order": "none"}, "run_times": {"this_property": ["Our DFT code, r²SCAN single point with Bader charges (18 atoms, 360 k-points): 1.8 min on 16 vCPUs (Intel Xeon)."]}}